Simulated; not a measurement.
{"series": "On surfaces of HfF₄, Al(CH₃)₃ hands one CH₃ to a metal atom, and leaves with one of the surface's halogen atoms", "what_changes": "the face or the site", "about": "These values are gathered from the members' own records, and the series may have further members that aren't given here. A pair of members is compared in the methods that have both. The methods disagree on it if two put it in opposite orders, each by more than any stated margin, and it's otherwise too close to tell if one is within that margin. Signs are counted likewise. A percentage is null where the mean size is within the margin. Agreement between methods doesn't show that they're right.", "quantities": [{"quantity": "the barrier from the lowest earlier minimum on the surface to the saddle, in eV", "methods_and_checks": ["A model of a step in thermal atomic layer etching. Materials and reagents are varied systematically, so this pair needn't be a known or workable etch. A star marks what is bound to the surface. Each gas is the one written molecule, though some would condense or form dimers, as those of Al and Ga do strongly. Plane-wave PAW DFT on slabs in the DFT code, with no zero-point terms. A learned potential proposed the structures, r²SCAN+rVV10 converged them, and any other method is a single point on those. This sort missed our check against the temperatures at which chlorosilanes begin to exchange Cl for F on fluoride powders, which tests only an order. Over 14 cases, the path's highest point over the free reagent in r²SCAN+rVV10 put 16 of 22 like pairs (73%) in the measured order, where the mark was 75% and chance gives 50%. No other reagent or sort of surface was tested. Si(CH₃)₄, which doesn't react, lay above SiCl₄ on 5 of the 5 fluorides that have both values, where the mark was 5 of 6. No single step's measured barrier was found. RPBE has no dispersion term, so can put a state that dispersion binds, as it does a large adsorbed molecule, far too high. The methods' agreement is therefore also counted without it. A search with twice the effort and another seed led DFT to a highest saddle or a product over 0.1 eV lower in 8 of 28 repeated cases (by up to 1.19 eV), and to another sort of outcome in 3. On bare oxides alone, it found a lower one in 4 of 7. "], "members": [{"member": "HfF₄(100)", "note": "F* + Al(CH₃)₃ → CH₃* + AlF(CH₃)₂. Al goes to a terminal F of the same Hf atom. The Al–F bond is already made at the path's start, and its forming may have a barrier. In r²SCAN+rVV10 this path's own products lie 1.5 eV above the saddle.", "r²SCAN+rVV10": 0.18, "HSE06-D3(BJ)": 0.18, "rev-vdW-DF2": 0.16, "RPBE": 0.21, "ωB97M-V": 0.11}, {"member": "HfF₄(100) with one added HfF₄ unit", "note": "F* + Al(CH₃)₃ → CH₃* + AlF(CH₃)₂. Al goes to a terminal F of the same Hf atom. The Al–F bond is already made at the path's start, and its forming may have a barrier. In r²SCAN+rVV10 this path's own products lie 1.4 eV above the saddle. Its starting surface lies 0.1 eV above its lowest form. ", "r²SCAN+rVV10": 0.28, "HSE06-D3(BJ)": 0.25, "rev-vdW-DF2": 0.22, "RPBE": 0.22, "ωB97M-V": 0.21}, {"member": "amorphous HfF₄", "note": "F* + Al(CH₃)₃ → CH₃* + AlF(CH₃)₂. Al goes to a terminal F of the same Hf atom. The Al–F bond is already made at the path's start, and its forming may have a barrier. In r²SCAN+rVV10 this path's own products lie 1.7 eV above the saddle. Its own record lists a doubt.", "r²SCAN+rVV10": 0.04, "HSE06-D3(BJ)": 0.04, "rev-vdW-DF2": 0.03, "RPBE": 0.06, "ωB97M-V": -0.01}], "agreement": {"margin": 0.03, "all methods but RPBE": {"on_each_member's_sign": {"agree": 2, "disagree": 0, "too_close_to_tell": 1}, "on_each_pair's_order": {"agree": 3, "disagree": 0}}, "all methods": {"on_each_member's_sign": {"agree": 2, "disagree": 0, "too_close_to_tell": 1}, "on_each_pair's_order": {"agree": 2, "disagree": 0, "too_close_to_tell": 1}}, "HSE06-D3(BJ) against r²SCAN+rVV10": {"on_each_member's_sign": {"agree": 3, "disagree": 0}, "on_each_pair's_order": {"agree": 3, "disagree": 0}, "mean_difference": -0.01, "mean_absolute_difference_as_percent_of_the_mean_size": 6.0, "mean_absolute_difference_in_changes_between_members_as_percent_of_their_mean_size": 12.5}, "rev-vdW-DF2 against r²SCAN+rVV10": {"on_each_member's_sign": {"agree": 2, "disagree": 0, "too_close_to_tell": 1}, "on_each_pair's_order": {"agree": 3, "disagree": 0}, "mean_difference": -0.03, "mean_absolute_difference_as_percent_of_the_mean_size": 18.0, "mean_absolute_difference_in_changes_between_members_as_percent_of_their_mean_size": 20.8}, "ωB97M-V against r²SCAN+rVV10": {"on_each_member's_sign": {"agree": 2, "disagree": 0, "too_close_to_tell": 1}, "on_each_pair's_order": {"agree": 3, "disagree": 0}, "mean_difference": -0.0633, "mean_absolute_difference_as_percent_of_the_mean_size": 38.0, "mean_absolute_difference_in_changes_between_members_as_percent_of_their_mean_size": 8.3}, "RPBE against r²SCAN+rVV10": {"on_each_member's_sign": {"agree": 3, "disagree": 0}, "on_each_pair's_order": {"agree": 2, "disagree": 0, "too_close_to_tell": 1}, "mean_difference": -0.00333, "mean_absolute_difference_as_percent_of_the_mean_size": 22.0, "mean_absolute_difference_in_changes_between_members_as_percent_of_their_mean_size": 37.5}}}, {"quantity": "the largest rise on the whole way from the reactants to the products, any desorption included, in eV", "methods_and_checks": ["A model of a step in thermal atomic layer etching. Materials and reagents are varied systematically, so this pair needn't be a known or workable etch. A star marks what is bound to the surface. Each gas is the one written molecule, though some would condense or form dimers, as those of Al and Ga do strongly. Plane-wave PAW DFT on slabs in the DFT code, with no zero-point terms. A learned potential proposed the structures, r²SCAN+rVV10 converged them, and any other method is a single point on those. This sort missed our check against the temperatures at which chlorosilanes begin to exchange Cl for F on fluoride powders, which tests only an order. Over 14 cases, the path's highest point over the free reagent in r²SCAN+rVV10 put 16 of 22 like pairs (73%) in the measured order, where the mark was 75% and chance gives 50%. No other reagent or sort of surface was tested. Si(CH₃)₄, which doesn't react, lay above SiCl₄ on 5 of the 5 fluorides that have both values, where the mark was 5 of 6. No single step's measured barrier was found. RPBE has no dispersion term, so can put a state that dispersion binds, as it does a large adsorbed molecule, far too high. The methods' agreement is therefore also counted without it. A search with twice the effort and another seed led DFT to a highest saddle or a product over 0.1 eV lower in 8 of 28 repeated cases (by up to 1.19 eV), and to another sort of outcome in 3. On bare oxides alone, it found a lower one in 4 of 7. "], "members": [{"member": "HfF₄(100)", "note": "F* + Al(CH₃)₃ → CH₃* + AlF(CH₃)₂. Al goes to a terminal F of the same Hf atom. The Al–F bond is already made at the path's start, and its forming may have a barrier. In r²SCAN+rVV10 this path's own products lie 1.5 eV above the saddle. In r²SCAN+rVV10 it is the leaving molecule's desorption (with any later settling of the surface), after the exchange, from the most strongly bound state that was found, into which no path was calculated. Along the path alone it's 1.96 eV.", "r²SCAN+rVV10": 2.2, "HSE06-D3(BJ)": 2.05, "rev-vdW-DF2": 1.77, "RPBE": 0.76, "ωB97M-V": 2.14}, {"member": "HfF₄(100) with one added HfF₄ unit", "note": "F* + Al(CH₃)₃ → CH₃* + AlF(CH₃)₂. Al goes to a terminal F of the same Hf atom. The Al–F bond is already made at the path's start, and its forming may have a barrier. In r²SCAN+rVV10 this path's own products lie 1.4 eV above the saddle. Its starting surface lies 0.1 eV above its lowest form. In r²SCAN+rVV10 it is the leaving molecule's desorption (with any later settling of the surface), after the exchange, from the most strongly bound state that was found, into which no path was calculated. Along the path alone it's 2.17 eV. ", "r²SCAN+rVV10": 2.6, "HSE06-D3(BJ)": 2.46, "rev-vdW-DF2": 2.12, "RPBE": 1.09, "ωB97M-V": 2.56}, {"member": "amorphous HfF₄", "note": "F* + Al(CH₃)₃ → CH₃* + AlF(CH₃)₂. Al goes to a terminal F of the same Hf atom. The Al–F bond is already made at the path's start, and its forming may have a barrier. In r²SCAN+rVV10 this path's own products lie 1.7 eV above the saddle. In r²SCAN+rVV10 it is the leaving molecule's desorption (with any later settling of the surface), after the exchange, from the most strongly bound state that a separate search found, into which no path was calculated. Along the path alone it's 1.85 eV. Its own record lists a doubt.", "r²SCAN+rVV10": 1.97, "HSE06-D3(BJ)": 1.79, "rev-vdW-DF2": 1.56, "RPBE": 0.64, "ωB97M-V": 1.96}], "agreement": {"margin": 0.03, "all methods but RPBE": {"on_each_member's_sign": {"agree": 3, "disagree": 0}, "on_each_pair's_order": {"agree": 3, "disagree": 0}}, "all methods": {"on_each_member's_sign": {"agree": 3, "disagree": 0}, "on_each_pair's_order": {"agree": 3, "disagree": 0}}, "HSE06-D3(BJ) against r²SCAN+rVV10": {"on_each_member's_sign": {"agree": 3, "disagree": 0}, "on_each_pair's_order": {"agree": 3, "disagree": 0}, "mean_difference": -0.157, "mean_absolute_difference_as_percent_of_the_mean_size": 6.9, "mean_absolute_difference_in_changes_between_members_as_percent_of_their_mean_size": 6.3}, "rev-vdW-DF2 against r²SCAN+rVV10": {"on_each_member's_sign": {"agree": 3, "disagree": 0}, "on_each_pair's_order": {"agree": 3, "disagree": 0}, "mean_difference": -0.44, "mean_absolute_difference_as_percent_of_the_mean_size": 19.5, "mean_absolute_difference_in_changes_between_members_as_percent_of_their_mean_size": 11.1}, "ωB97M-V against r²SCAN+rVV10": {"on_each_member's_sign": {"agree": 3, "disagree": 0}, "on_each_pair's_order": {"agree": 3, "disagree": 0}, "mean_difference": -0.0367, "mean_absolute_difference_as_percent_of_the_mean_size": 1.6, "mean_absolute_difference_in_changes_between_members_as_percent_of_their_mean_size": 7.9}, "RPBE against r²SCAN+rVV10": {"on_each_member's_sign": {"agree": 3, "disagree": 0}, "on_each_pair's_order": {"agree": 3, "disagree": 0}, "mean_difference": -1.43, "mean_absolute_difference_as_percent_of_the_mean_size": 63.2, "mean_absolute_difference_in_changes_between_members_as_percent_of_their_mean_size": 28.6}}}, {"quantity": "the saddle's energy from the gas, in eV", "methods_and_checks": ["A model of a step in thermal atomic layer etching. Materials and reagents are varied systematically, so this pair needn't be a known or workable etch. A star marks what is bound to the surface. Each gas is the one written molecule, though some would condense or form dimers, as those of Al and Ga do strongly. Plane-wave PAW DFT on slabs in the DFT code, with no zero-point terms. A learned potential proposed the structures, r²SCAN+rVV10 converged them, and any other method is a single point on those. This sort missed our check against the temperatures at which chlorosilanes begin to exchange Cl for F on fluoride powders, which tests only an order. Over 14 cases, the path's highest point over the free reagent in r²SCAN+rVV10 put 16 of 22 like pairs (73%) in the measured order, where the mark was 75% and chance gives 50%. No other reagent or sort of surface was tested. Si(CH₃)₄, which doesn't react, lay above SiCl₄ on 5 of the 5 fluorides that have both values, where the mark was 5 of 6. No single step's measured barrier was found. RPBE has no dispersion term, so can put a state that dispersion binds, as it does a large adsorbed molecule, far too high. The methods' agreement is therefore also counted without it. A search with twice the effort and another seed led DFT to a highest saddle or a product over 0.1 eV lower in 8 of 28 repeated cases (by up to 1.19 eV), and to another sort of outcome in 3. On bare oxides alone, it found a lower one in 4 of 7. "], "members": [{"member": "HfF₄(100)", "note": "F* + Al(CH₃)₃ → CH₃* + AlF(CH₃)₂. Al goes to a terminal F of the same Hf atom. The Al–F bond is already made at the path's start, and its forming may have a barrier. In r²SCAN+rVV10 this path's own products lie 1.5 eV above the saddle.", "r²SCAN+rVV10": -1.33, "HSE06-D3(BJ)": -1.23, "rev-vdW-DF2": -1.0, "RPBE": 0.05, "ωB97M-V": -1.35}, {"member": "HfF₄(100) with one added HfF₄ unit", "note": "F* + Al(CH₃)₃ → CH₃* + AlF(CH₃)₂. Al goes to a terminal F of the same Hf atom. The Al–F bond is already made at the path's start, and its forming may have a barrier. In r²SCAN+rVV10 this path's own products lie 1.4 eV above the saddle. Its starting surface lies 0.1 eV above its lowest form.", "r²SCAN+rVV10": -1.17, "HSE06-D3(BJ)": -1.14, "rev-vdW-DF2": -0.93, "RPBE": -0.18, "ωB97M-V": -1.18}, {"member": "amorphous HfF₄", "note": "F* + Al(CH₃)₃ → CH₃* + AlF(CH₃)₂. Al goes to a terminal F of the same Hf atom. The Al–F bond is already made at the path's start, and its forming may have a barrier. In r²SCAN+rVV10 this path's own products lie 1.7 eV above the saddle. Its own record lists a doubt.", "r²SCAN+rVV10": -1.45, "HSE06-D3(BJ)": -1.41, "rev-vdW-DF2": -1.16, "RPBE": -0.26, "ωB97M-V": -1.44}], "agreement": {"margin": 0.03, "all methods but RPBE": {"on_each_member's_sign": {"agree": 3, "disagree": 0}, "on_each_pair's_order": {"agree": 3, "disagree": 0}}, "all methods": {"on_each_member's_sign": {"agree": 2, "disagree": 1}, "on_each_pair's_order": {"agree": 2, "disagree": 1}}, "HSE06-D3(BJ) against r²SCAN+rVV10": {"on_each_member's_sign": {"agree": 3, "disagree": 0}, "on_each_pair's_order": {"agree": 3, "disagree": 0}, "mean_difference": 0.0567, "mean_absolute_difference_as_percent_of_the_mean_size": 4.3, "mean_absolute_difference_in_changes_between_members_as_percent_of_their_mean_size": 25.0}, "rev-vdW-DF2 against r²SCAN+rVV10": {"on_each_member's_sign": {"agree": 3, "disagree": 0}, "on_each_pair's_order": {"agree": 3, "disagree": 0}, "mean_difference": 0.287, "mean_absolute_difference_as_percent_of_the_mean_size": 21.8, "mean_absolute_difference_in_changes_between_members_as_percent_of_their_mean_size": 32.1}, "ωB97M-V against r²SCAN+rVV10": {"on_each_member's_sign": {"agree": 3, "disagree": 0}, "on_each_pair's_order": {"agree": 3, "disagree": 0}, "mean_difference": -0.00667, "mean_absolute_difference_as_percent_of_the_mean_size": 1.0, "mean_absolute_difference_in_changes_between_members_as_percent_of_their_mean_size": 10.7}, "RPBE against r²SCAN+rVV10": {"on_each_member's_sign": {"agree": 2, "disagree": 1}, "on_each_pair's_order": {"agree": 2, "disagree": 1}, "mean_difference": 1.19, "mean_absolute_difference_as_percent_of_the_mean_size": 90.1, "mean_absolute_difference_in_changes_between_members_as_percent_of_their_mean_size": 139.3}}}, {"quantity": "the adsorption energy, in eV", "methods_and_checks": ["A model of a step in thermal atomic layer etching. Materials and reagents are varied systematically, so this pair needn't be a known or workable etch. A star marks what is bound to the surface. Each gas is the one written molecule, though some would condense or form dimers, as those of Al and Ga do strongly. Plane-wave PAW DFT on slabs in the DFT code, with no zero-point terms. A learned potential proposed the structures, r²SCAN+rVV10 converged them, and any other method is a single point on those. This sort missed our check against the temperatures at which chlorosilanes begin to exchange Cl for F on fluoride powders, which tests only an order. Over 14 cases, the path's highest point over the free reagent in r²SCAN+rVV10 put 16 of 22 like pairs (73%) in the measured order, where the mark was 75% and chance gives 50%. No other reagent or sort of surface was tested. Si(CH₃)₄, which doesn't react, lay above SiCl₄ on 5 of the 5 fluorides that have both values, where the mark was 5 of 6. No single step's measured barrier was found. RPBE has no dispersion term, so can put a state that dispersion binds, as it does a large adsorbed molecule, far too high. The methods' agreement is therefore also counted without it. A search with twice the effort and another seed led DFT to a highest saddle or a product over 0.1 eV lower in 8 of 28 repeated cases (by up to 1.19 eV), and to another sort of outcome in 3. On bare oxides alone, it found a lower one in 4 of 7. "], "members": [{"member": "HfF₄(100)", "note": "F* + Al(CH₃)₃ → CH₃* + AlF(CH₃)₂. The gas is bound as an adduct, by its Al to the surface's F.", "r²SCAN+rVV10": -1.51, "HSE06-D3(BJ)": -1.41, "rev-vdW-DF2": -1.15, "RPBE": -0.16, "ωB97M-V": -1.46}, {"member": "HfF₄(100) with one added HfF₄ unit", "note": "F* + Al(CH₃)₃ → CH₃* + AlF(CH₃)₂. The gas is bound as an adduct, by its Al to the surface's F. Its starting surface lies 0.1 eV above its lowest form. ", "r²SCAN+rVV10": -1.46, "HSE06-D3(BJ)": -1.39, "rev-vdW-DF2": -1.15, "RPBE": -0.4, "ωB97M-V": -1.39}, {"member": "amorphous HfF₄", "note": "F* + Al(CH₃)₃ → CH₃* + AlF(CH₃)₂. The gas is bound as an adduct, by its Al to the surface's F. Its own record lists a doubt.", "r²SCAN+rVV10": -1.49, "HSE06-D3(BJ)": -1.44, "rev-vdW-DF2": -1.19, "RPBE": -0.32, "ωB97M-V": -1.44}], "agreement": {"margin": 0.03, "all methods but RPBE": {"on_each_member's_sign": {"agree": 3, "disagree": 0}, "on_each_pair's_order": {"agree": 0, "disagree": 0, "too_close_to_tell": 3}}, "all methods": {"on_each_member's_sign": {"agree": 3, "disagree": 0}, "on_each_pair's_order": {"agree": 0, "disagree": 2, "too_close_to_tell": 1}}, "HSE06-D3(BJ) against r²SCAN+rVV10": {"on_each_member's_sign": {"agree": 3, "disagree": 0}, "on_each_pair's_order": {"agree": 0, "disagree": 0, "too_close_to_tell": 3}, "mean_difference": 0.0733, "mean_absolute_difference_as_percent_of_the_mean_size": 4.9, "mean_absolute_difference_in_changes_between_members_as_percent_of_their_mean_size": 100.0}, "rev-vdW-DF2 against r²SCAN+rVV10": {"on_each_member's_sign": {"agree": 3, "disagree": 0}, "on_each_pair's_order": {"agree": 0, "disagree": 0, "too_close_to_tell": 3}, "mean_difference": 0.323, "mean_absolute_difference_as_percent_of_the_mean_size": 21.7, "mean_absolute_difference_in_changes_between_members_as_percent_of_their_mean_size": 120.0}, "ωB97M-V against r²SCAN+rVV10": {"on_each_member's_sign": {"agree": 3, "disagree": 0}, "on_each_pair's_order": {"agree": 1, "disagree": 0, "too_close_to_tell": 2}, "mean_difference": 0.0567, "mean_absolute_difference_as_percent_of_the_mean_size": 3.8, "mean_absolute_difference_in_changes_between_members_as_percent_of_their_mean_size": 40.0}, "RPBE against r²SCAN+rVV10": {"on_each_member's_sign": {"agree": 3, "disagree": 0}, "on_each_pair's_order": {"agree": 0, "disagree": 1, "too_close_to_tell": 2}, "mean_difference": 1.19, "mean_absolute_difference_as_percent_of_the_mean_size": 80.3, "mean_absolute_difference_in_changes_between_members_as_percent_of_their_mean_size": 580.0}}}, {"quantity": "the reaction energy, in eV", "methods_and_checks": ["A model of a step in thermal atomic layer etching. Materials and reagents are varied systematically, so this pair needn't be a known or workable etch. A star marks what is bound to the surface. Each gas is the one written molecule, though some would condense or form dimers, as those of Al and Ga do strongly. Plane-wave PAW DFT on slabs in the DFT code, with no zero-point terms. A learned potential proposed the structures, r²SCAN+rVV10 converged them, and any other method is a single point on those. This sort missed our check against the temperatures at which chlorosilanes begin to exchange Cl for F on fluoride powders, which tests only an order. Over 14 cases, the path's highest point over the free reagent in r²SCAN+rVV10 put 16 of 22 like pairs (73%) in the measured order, where the mark was 75% and chance gives 50%. No other reagent or sort of surface was tested. Si(CH₃)₄, which doesn't react, lay above SiCl₄ on 5 of the 5 fluorides that have both values, where the mark was 5 of 6. No single step's measured barrier was found. RPBE has no dispersion term, so can put a state that dispersion binds, as it does a large adsorbed molecule, far too high. The methods' agreement is therefore also counted without it. A search with twice the effort and another seed led DFT to a highest saddle or a product over 0.1 eV lower in 8 of 28 repeated cases (by up to 1.19 eV), and to another sort of outcome in 3. On bare oxides alone, it found a lower one in 4 of 7. "], "members": [{"member": "HfF₄(100)", "note": "F* + Al(CH₃)₃ → CH₃* + AlF(CH₃)₂.", "r²SCAN+rVV10": 0.18, "HSE06-D3(BJ)": 0.15, "rev-vdW-DF2": 0.2, "RPBE": 0.33, "ωB97M-V": 0.14}, {"member": "HfF₄(100) with one added HfF₄ unit", "note": "F* + Al(CH₃)₃ → CH₃* + AlF(CH₃)₂. The surfaces before and after are each in the lowest form that was found with the ligand on that atom, and not the path's own. Any moves count from a rebuilt surface, 0.09 eV below the prepared one in r²SCAN+rVV10, in which the Hf atom has 6 F as neighbours. r²SCAN+rVV10 chose those forms, and in rev-vdW-DF2, RPBE and HSE06-D3(BJ) the path's own starting surface is lower.", "r²SCAN+rVV10": 0.3, "rev-vdW-DF2": 0.1, "RPBE": -0.37, "HSE06-D3(BJ)": 0.09, "ωB97M-V": 0.29}, {"member": "amorphous HfF₄", "note": "F* + Al(CH₃)₃ → CH₃* + AlF(CH₃)₂. Its own record lists a doubt.", "r²SCAN+rVV10": 0.22, "HSE06-D3(BJ)": 0.15, "rev-vdW-DF2": 0.16, "RPBE": 0.15, "ωB97M-V": 0.19}], "agreement": {"margin": 0.03, "all methods but RPBE": {"on_each_member's_sign": {"agree": 3, "disagree": 0}, "on_each_pair's_order": {"agree": 0, "disagree": 3}}, "all methods": {"on_each_member's_sign": {"agree": 2, "disagree": 1}, "on_each_pair's_order": {"agree": 0, "disagree": 3}}, "HSE06-D3(BJ) against r²SCAN+rVV10": {"on_each_member's_sign": {"agree": 3, "disagree": 0}, "on_each_pair's_order": {"agree": 0, "disagree": 2, "too_close_to_tell": 1}, "mean_difference": -0.103, "mean_absolute_difference_as_percent_of_the_mean_size": 44.3, "mean_absolute_difference_in_changes_between_members_as_percent_of_their_mean_size": 150.0}, "rev-vdW-DF2 against r²SCAN+rVV10": {"on_each_member's_sign": {"agree": 3, "disagree": 0}, "on_each_pair's_order": {"agree": 0, "disagree": 3}, "mean_difference": -0.08, "mean_absolute_difference_as_percent_of_the_mean_size": 40.0, "mean_absolute_difference_in_changes_between_members_as_percent_of_their_mean_size": 183.3}, "ωB97M-V against r²SCAN+rVV10": {"on_each_member's_sign": {"agree": 3, "disagree": 0}, "on_each_pair's_order": {"agree": 3, "disagree": 0}, "mean_difference": -0.0267, "mean_absolute_difference_as_percent_of_the_mean_size": 11.4, "mean_absolute_difference_in_changes_between_members_as_percent_of_their_mean_size": 25.0}, "RPBE against r²SCAN+rVV10": {"on_each_member's_sign": {"agree": 2, "disagree": 1}, "on_each_pair's_order": {"agree": 0, "disagree": 3}, "mean_difference": -0.197, "mean_absolute_difference_as_percent_of_the_mean_size": 127.1, "mean_absolute_difference_in_changes_between_members_as_percent_of_their_mean_size": 683.3}}}]}